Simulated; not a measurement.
{"formula": "Cs2CaVCl6", "space_group": "Fm-3m", "property": "electric field gradients and quadrupole couplings", "method": {"name": "r²SCAN+U+rVV10 (U = 1 eV on V)", "program": "dft", "known_error": "In our tests on 74 crystals, none a known magnet or with a U, 83 quadrupole couplings lay typically 10% from the measured ones, but small ones can be far off, and in four salts with nearly degenerate d orbitals Fe's Mössbauer splittings were mostly 1.6 to 3 times too large."}, "notes": ["The gradients are for atoms at rest. Vzz is the tensor's principal value of largest size. A coupling is the size of eQVzz/h, for the isotope's tabulated quadrupole moment Q (Stone, IAEA, INDC(NDS)-0833, 2021).", "The gradients are those of the magnetic state, whose order, uneven filling of the orbitals or slight distortion can give a site a gradient or an asymmetry that the structure's symmetry forbids. Where it makes a site's atoms differ, the largest is given. An NQR line leaves out the hyperfine field of that order, which would split it.", "The remaining notes are on the crystal's structure and ground state.", "In our tests on five chlorides and bromides, the gap in r²SCAN with a U was up to 1.5 eV too narrow.", "r²SCAN+U+rVV10 can choose the wrong magnetic order, or give one to a crystal that really has none."], "values": {"sites": {"Cs": {"Vzz_1e21_V_per_m2": 0.0}, "Ca": {"Vzz_1e21_V_per_m2": 0.0}, "V": {"Vzz_1e21_V_per_m2": 0.006, "asymmetry": 0.0, "isotope": "51V", "quadrupole_coupling_size_MHz": 0.007, "highest_NQR_line_MHz": 0.0015}, "Cl": {"Vzz_1e21_V_per_m2": 7.13, "asymmetry": 0.0, "Vzz_axis": "along ⟨100⟩ (along its bonds to Ca and V)", "isotope": "35Cl", "quadrupole_coupling_size_MHz": 14.1, "highest_NQR_line_MHz": 7.04}}}, "structure": {"cell": {"a": 10.377}, "sites": [["Cs", "8c", 0.25, 0.25, 0.25], ["Ca", "4a", 0, 0, 0], ["V", "4b", 0.5, 0.5, 0.5], ["Cl", "24e", 0.2592, 0, 0]], "relaxed_in": "r²SCAN+U+rVV10 (U = 1 eV on V)", "starting_structure": "a calculated one from the Alexandria database"}, "ground_state": {"method": "r²SCAN+U+rVV10", "program": "dft", "energy_above_hull_meV_per_atom": 14, "magnetic_order": "antiferromagnetic"}, "notes_on_the_results": {"notes": ["Among the atoms of Cl, Vzz lies along 3 different directions.", "By Löwdin's projections, Cl's p orbital along the axis of Vzz holds 1.78 electrons, and the two across it 1.87 each on average. These counts move charge from anions to cations, so they compare only between sites with like neighbours, and to about 0.03 electron. In our tests an imbalance of under 0.2 electron followed the gradient poorly.", "The remaining notes are on the crystal's structure and ground state.", "The spins lie 7.3 Å or more apart and hardly couple, so they would be paramagnetic at all but the lowest temperatures."]}, "run_times": {"this_property": ["r²SCAN+U+rVV10 single point with electric field gradients (20 atoms, 108 k-points, spin-polarised): 32 s on 16 vCPUs (Intel Xeon).", "r²SCAN+U+rVV10 single point (20 atoms, 108 k-points, spin-polarised): 55 s on 16 vCPUs (Intel Xeon).", "Together these used 23 vCPU-minutes."]}}